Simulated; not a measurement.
{"formula": "Ca2MgNi16", "space_group": "R3m", "property": "orbital make-up of the electronic states", "method": {"name": "r²SCAN, with Löwdin's projections of the states", "program": "our DFT code", "known_error": "In our tests on 61 crystals, our DFT code and VASP agreed within 0.05 eV on a centre and 1 point on a share nine times in ten, but another choice of orbitals often changes a share by 10 to 60% of itself, and typically moves a centre by 0.1 eV, or by 0.3 for an early metal's d and 0.7 for a metal's p."}, "notes": ["Our DFT code projects the states on free atoms' orbitals, made orthogonal by Löwdin's method, and our own script averages over energy, so counts and shares are approximate.", "A shell's centre is the mean energy of the middle 80% of its filled states, over all its element's atoms, and its marks are the means around their 10% and 90% points. Its count includes its share of the bonds, so a formally empty shell has one too.", "Energies are from the Fermi level, and states are counted down to −12 eV. A shell may have gaps between its marks, so its centre is a mean and needn't be a level. Weight in a distant band can pull a mark far out, and the centre too.", "Densities of states are of both spins, and are converged to about 5%, except beside narrow peaks and in dips. Those at the Fermi level are averaged over about 0.1 eV, so beside a steep edge they take in its tail.", "The rest of the states lies in shells that aren't named, such as most elements' outer s, or in no orbital, as between the atoms. Most metals' empty p shells aren't projected on, so their neighbours' counts and shares take in part of that weight.", "The empty d shell of Ca is projected on for the shares, and not for the counts.", "The d shell of Ca is wide enough to take in part of the neighbours' states, so its weight at the Fermi level can be too high.", "The remaining notes are on the crystal's structure and ground state.", "r²SCAN can give a metal moments that are too large, or that the real one lacks, and can choose the wrong order."], "structure": {"cell": {"a": 8.312, "c": 11.999}, "sites": [["Ca", "3a", 0, 0, 0], ["Ca", "3a", 0, 0, 0.3068], ["Mg", "3a", 0, 0, 0.5603], ["Ni", "3a", 0, 0, 0.7592], ["Ni", "9b", 0.1646, 0.8354, 0.8354], ["Ni", "9b", 0.1665, 0.8335, 0.1454], ["Ni", "9b", 0.1702, 0.8298, 0.4906], ["Ni", "18c", 0.0385, 0.372, 0.3243]], "relaxed_in": "r²SCAN", "starting_structure": "a calculated one from the Alexandria database"}, "values": {"filled_shells": {"Ni 3d": {"electrons_per_atom": 8.9, "centre_eV": -2.07, "lower_mark_eV": -3.8, "upper_mark_eV": -0.6}}, "states_at_the_fermi_level_per_eV_per_atom": 0.99, "mean_states_per_eV_per_atom_in_ranges_from_the_fermi_level": {"−1.5 to 0 eV": 1.9, "−0.3 to 0 eV": 1.02, "0 to 0.3 eV": 0.97, "0 to 1.5 eV": 0.58}, "shares_at_the_fermi_level_percent": {"Ni 3d": 89, "Ca 3d": 1, "the rest": 10}, "states_at_the_fermi_level_per_eV_per_atom_of_its_element": {"Ca 3d": 0.13, "Ni 3d": 1.04}}, "ground_state": {"method": "r²SCAN", "program": "our DFT code", "energy_above_hull_meV_per_atom": 16, "magnetic_order": "ferromagnetic"}, "notes_on_the_results": {"notes": ["Within 1.5 eV of the Fermi level the density of states, per eV and atom and averaged over about 0.1 eV, is highest (2.71) at −1.10 eV. Within 1.5 eV of the Fermi level it is lowest (0.35) at +1.15 eV."]}, "run_times": {"this_property": ["Our DFT code, r²SCAN single point with density of states, 2 runs (19 atoms, 6×6×6 k-mesh, 11×11×11 k-mesh for the density of states, spin-polarised): 6.5 to 7.7 min each on 16 vCPUs (Intel Xeon).", "Of these, the runs added for the analysis of the shells (methods run: r²SCAN) used 1.7 vCPU-hours.", "Of these, the runs added for the analysis of the Fermi level (methods run: r²SCAN) used 2.1 vCPU-hours.", "A calculation may also rest on runs that weren't added for it."]}}